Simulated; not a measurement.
{"subject": "Diffusion of C in place of Si, with one Si vacancy, along the coincidence interface of C54 TiSi2(001) with Ti-terminated TiN(111)", "series": ["Vacancies, alone or with a guest, diffusing along the coincidence interface of C54 TiSi2(001) with Ti-terminated TiN(111), in which the moving element changes", "Diffusion of C in place of Si, with one Si vacancy, along interfaces of TiSi2 (C54), in which the liner or cap changes"], "method": "Plane-wave PAW r²SCAN, at a cutoff of 510 eV, with no spin–orbit coupling, zero-point energy, tunnelling or entropy. The periodic cell has 259 sites and one defect, 12.6 Å from its images. Its size is fixed, as are the atoms at its second interface, 13.0 Å away through the TiSi2 and 9.7 Å on the other side. The perfect crystal's cell has 96 sites, and meshes that are about as dense. A learned potential proposed the defect's forms and the hops between them, some of several atoms at once, from 4.5 Å into the TiSi2, where heights are negative, to 1.0 Å beyond the interface. The guest wasn't tried on the sites of the TiN or inside that, where it may lie lower. An optimiser of ours then relaxed on r²SCAN's forces the forms that might be lowest, and the forms and saddles of the lowest routes, aiming at 0.03 eV/Å, on 4 k-points and with a Gaussian smearing of 0.25 eV. Those runs had no spin. It passed by those of the host's hops that the potential, corrected by the case's DFT results, put about 0.3 eV or more under their route's top. For some lesser hop it found only a path that stays under the route's top, and no saddle. Hops in which atoms pass from site to site in a ring round the cell, or that take an antisite about half its width from the rest of the defect, were left out. Each relaxed hop was traced from end to end, in steps that move no atom by more than about 1 Å, so a short one may have no points but its ends and its top. No frequencies were calculated. Each energy is a single point on 19 k-points, with a search for lower electronic states, extrapolated from a smearing of 0.15 eV. There the program solves a few k-points and interpolates to the rest, and the search's trials take a coarser mesh. The other methods are such single points on r²SCAN's deciding structures, on 19 k-points, scaled to their own volume of TiSi2: PBEsol (480 eV, lengths × 0.996) and RPBE (480 eV, lengths × 1.0114). Lengths, charges and moments are r²SCAN's. A route is a chain of hops that carries C on without end, at least partly along the named direction, and its migration barrier is its highest point over that defect's lowest form. A guest and its vacancy or extra atom travel together, within about half the cell's width, so routes on which they part are left out. Of the host's atoms only Si was sent from site to site, so forms and routes with antisites weren't sought, though any that turned up count. They could raise or lower the barrier. Each migration barrier counts from the lowest state in its own cell, so where the interface binds the mover it can have a higher one than the crystal and still carry more.", "known_errors": "In random cases without a gap, a second search, twice as hard and on another potential, changed the easiest direction's value by 0.03 eV on average (2% of the mean value), and by over 0.1 eV in 4 of 32, and the other direction's by 0.02 eV on average (1% of the mean value), and by over 0.1 eV in 3 of 32. In tests, mostly of metals' grain boundaries, a new search in a cell of about twice the area changed the easiest direction's value by 0.15 eV on average (8% of the mean value), and by over 0.1 eV in 7 of 12, and the other direction's by 0.13 eV on average (6% of the mean value), and by over 0.1 eV in 3 of 11. One ordered boundary or interface at 0 K isn't a real one, which is more disordered and has many routes. ", "lab_check": "This sort missed its lab check, of activation energies along wires' interfaces. Differences between liners or caps were off by 0.39 eV, or 128% of their measured size. Real liners and caps are often amorphous, and ours are crystals.", "clean_interface": {"method": "r²SCAN", "surface_cells_of_wire_and_partner": [7, 19], "angle_between_their_shortest_lattice_vectors_deg": 4.2, "wire_strain_percent": 0, "partner_principal_strains_percent": [-3.1, -3.6], "wire_thickness_A": 13.0, "partner_thickness_A": 9.7, "wire_atoms_in_a_full_layer": 21, "wire_atoms_added_at_the_interface": 0, "wires_outer_layers": [{"atoms": 21, "spacing_from_the_partners_first_layer_A": 2.31}], "pairs_across_the_interface": {"Si-N": {"shortest_A": 3.43}, "Si-Ti": {"shortest_A": 2.47, "within_3.25_A": {"pairs_per_nm2": 26.2, "mean_A": 2.76}}, "Ti-N": {"shortest_A": 3.65}, "Ti-Ti": {"shortest_A": 2.58, "within_3.84_A": {"pairs_per_nm2": 21.8, "mean_A": 3.21}}}, "work_of_separation_J_m2": 3.96, "work_of_parting_one_layer_within_the_wire_J_m2": 2.94, "doubts": ["Some of these results are doubtful; see the notes after them."], "found_by": "learned potentials' searches over translations and the number of the wire's formula units, with the lowest forms relaxed in r²SCAN. The orientation and termination were chosen, and the interface was kept sharp.", "notes_on_the_results": {"doubts": ["It has an electronic state 0.27 eV a cell below the one in which it was relaxed."]}}, "doubts": ["Some of these results are doubtful; see the notes after them."], "in_the_perfect_crystal": [{"defect": "C in place of Si, with one Si vacancy", "searched": {"PET-MAD": {"starts": 48, "forms": 45, "paths": 396}, "r²SCAN": {"forms": 7, "paths": 7, "further_tops_looked_at": 9}}, "forms": [{"form": "A", "C": {"neighbours_A": {"Si": [1.96, 1.96]}, "next_atom_beyond_those_A": 2.42, "Voronoi_volume_A3": 14.1, "from_the_nearest_Si_site_A": 1.58, "Bader_charge_e": -2.24}, "emptiest_Si_site_before_it_was_emptied": {"neighbours_A": {"Si": [2.52, 2.52, 2.67, 2.79, 2.79, 3.19, 3.19, 3.19, 3.19], "Ti": [2.55, 2.55, 2.74, 2.74, 2.78]}, "next_atom_beyond_those_A": 4.18, "Voronoi_volume_A3": 13.9}, "nearest_atom_to_that_site_now_A": 1.58, "C_to_that_A": 1.58, "over_the_lowest_form_eV": {"r²SCAN": 0.0}}, {"form": "B", "C": {"neighbours_A": {"Si": [1.86, 1.92]}, "next_atom_beyond_those_A": 2.28, "Voronoi_volume_A3": 14.1, "from_the_nearest_Si_site_A": 1.55, "Bader_charge_e": -2.36}, "emptiest_Si_site_before_it_was_emptied": {"neighbours_A": {"Si": [2.52, 2.52, 2.67, 2.79, 2.79, 3.19, 3.19, 3.19, 3.19], "Ti": [2.55, 2.55, 2.74, 2.74, 2.78]}, "next_atom_beyond_those_A": 4.18, "Voronoi_volume_A3": 13.9}, "nearest_atom_to_that_site_now_A": 1.9, "C_to_that_A": 1.9, "over_the_lowest_form_eV": {"r²SCAN": 0.84}}, {"form": "C", "C": {"neighbours_A": {"Si": [2.05, 2.14], "Ti": [2.28, 2.31, 2.44, 2.53]}, "next_atom_beyond_those_A": 2.75, "Voronoi_volume_A3": 12.8, "from_the_nearest_Si_site_A": 0.75, "Bader_charge_e": -1.79}, "emptiest_Si_site_before_it_was_emptied": {"neighbours_A": {"Si": [2.52, 2.52, 2.67, 2.79, 2.79, 3.19, 3.19, 3.19, 3.19], "Ti": [2.55, 2.55, 2.74, 2.74, 2.78]}, "next_atom_beyond_those_A": 4.18, "Voronoi_volume_A3": 13.9}, "nearest_atom_to_that_site_now_A": 2.51, "C_to_that_A": 3.15, "over_the_lowest_form_eV": {"r²SCAN": 0.86}}], "main_hops": [{"hop": 1, "between_forms": ["B", "C"], "atoms_that_move_A": [["C", 2.35]], "C_at_the_top": {"neighbours_A": {"Si": [1.95, 2.4], "Ti": [2.19, 2.19, 2.52]}, "next_atom_beyond_those_A": 2.7, "Voronoi_volume_A3": 14.0, "Bader_charge_e": -1.68}, "top_over_its_two_ends_eV": {"r²SCAN": [0.5, 0.48]}, "top_over_the_lowest_form_eV": {"r²SCAN": 1.34}}], "lowest_route_in_any_direction": {"hops_in_a_repeat": 14, "repeat_A": 4.75, "highest_hop": 1, "migration_barrier_eV": {"r²SCAN": 1.34, "PBEsol": 1.23, "RPBE": 1.11}}}], "at_the_interface": [{"defect": "C in place of Si, with one Si vacancy", "searched": {"PET-MAD": {"starts": 292, "forms": 489, "paths": 409}, "r²SCAN": {"forms": 35, "paths": 18, "further_tops_looked_at": 17}}, "forms": [{"form": "A", "C": {"height_A": -0.21, "neighbours_A": {"Ti": [2.04, 2.1, 2.12, 2.13, 2.17, 2.19]}, "next_atom_beyond_those_A": 2.68, "Voronoi_volume_A3": 9.6, "from_the_nearest_Si_site_A": 0.95, "moment_muB": -0.0}, "emptiest_Si_site_before_it_was_emptied": {"height_A": -1.43, "neighbours_A": {"Si": [2.4, 2.63, 2.66, 2.87, 3.03, 3.08], "Ti": [2.43, 2.48, 2.7, 2.73, 2.75]}, "next_atom_beyond_those_A": 3.74, "Voronoi_volume_A3": 14.0}, "nearest_atom_to_that_site_now_A": 2.02, "C_to_that_A": 4.35, "host_atoms_well_off_their_sites": 5, "over_the_lowest_form_eV": {"r²SCAN": 0.0}}, {"form": "B", "C": {"height_A": -0.23, "neighbours_A": {"Si": [1.87], "Ti": [2.04, 2.08, 2.14, 2.19, 2.25]}, "next_atom_beyond_those_A": 2.67, "Voronoi_volume_A3": 9.7, "from_the_nearest_Si_site_A": 1.24, "moment_muB": -0.0}, "emptiest_Si_site_before_it_was_emptied": {"height_A": -1.42, "neighbours_A": {"Si": [2.41, 2.67, 2.75, 2.97, 2.98, 3.14], "Ti": [2.43, 2.47, 2.67, 2.68, 2.73]}, "next_atom_beyond_those_A": 3.71, "Voronoi_volume_A3": 14.2}, "nearest_atom_to_that_site_now_A": 1.91, "C_to_that_A": 2.1, "host_atoms_well_off_their_sites": 7, "over_the_lowest_form_eV": {"r²SCAN": 0.61}}, {"form": "C", "C": {"height_A": -0.3, "neighbours_A": {"Si": [1.89], "Ti": [2.06, 2.08, 2.22, 2.3]}, "next_atom_beyond_those_A": 2.99, "Voronoi_volume_A3": 11.4, "from_the_nearest_Si_site_A": 1.44, "moment_muB": -0.0}, "emptiest_Si_site_before_it_was_emptied": {"height_A": -1.42, "neighbours_A": {"Si": [2.41, 2.67, 2.75, 2.97, 2.98, 3.14], "Ti": [2.43, 2.47, 2.67, 2.68, 2.73]}, "next_atom_beyond_those_A": 3.71, "Voronoi_volume_A3": 14.2}, "nearest_atom_to_that_site_now_A": 2.13, "C_to_that_A": 4.01, "host_atoms_well_off_their_sites": 5, "over_the_lowest_form_eV": {"r²SCAN": 1.9}}, {"form": "D", "C": {"height_A": -0.35, "neighbours_A": {"Si": [1.9, 1.97], "Ti": [2.19, 2.21, 2.27, 2.31, 2.34]}, "next_atom_beyond_those_A": 3.13, "Voronoi_volume_A3": 9.3, "from_the_nearest_Si_site_A": 1.27, "moment_muB": 0.0}, "emptiest_Si_site_before_it_was_emptied": {"height_A": -3.28, "neighbours_A": {"Si": [2.52, 2.54, 2.65, 2.8, 2.84], "Ti": [2.54, 2.57, 2.7, 2.74, 2.8]}, "next_atom_beyond_those_A": 3.21, "Voronoi_volume_A3": 14.1}, "nearest_atom_to_that_site_now_A": 1.95, "C_to_that_A": 3.05, "host_atoms_well_off_their_sites": 5, "over_the_lowest_form_eV": {"r²SCAN": 3.15}}, {"form": "E", "C": {"height_A": -0.35, "neighbours_A": {"Si": [1.93, 1.99], "Ti": [2.19, 2.2, 2.29, 2.31, 2.32]}, "next_atom_beyond_those_A": 3.11, "Voronoi_volume_A3": 9.4, "from_the_nearest_Si_site_A": 1.29, "moment_muB": -0.0}, "emptiest_Si_site_before_it_was_emptied": {"height_A": -3.28, "neighbours_A": {"Si": [2.52, 2.54, 2.65, 2.8, 2.84], "Ti": [2.54, 2.57, 2.7, 2.74, 2.8]}, "next_atom_beyond_those_A": 3.21, "Voronoi_volume_A3": 14.1}, "nearest_atom_to_that_site_now_A": 2.0, "C_to_that_A": 3.04, "host_atoms_well_off_their_sites": 3, "over_the_lowest_form_eV": {"r²SCAN": 3.34}}], "main_hops": [{"hop": 1, "between_forms": ["one that isn't listed", "one that isn't listed"], "atoms_that_move_A": [["Si", 1.72], ["Si", 1.1], ["Ti", 0.82]], "Si_at_the_top": {"height_A": -1.69, "neighbours_A": {"C": [1.85]}, "next_atom_beyond_those_A": 2.44, "Voronoi_volume_A3": 15.5, "moment_muB": 0.01}, "top_over_the_lowest_form_eV": {"r²SCAN": 3.45}}, {"hop": 2, "between_forms": ["B", "C"], "atoms_that_move_A": [["C", 2.12], ["Si", 1.37]], "C_at_the_top": {"height_A": -0.33, "neighbours_A": {"Si": [1.8], "Ti": [1.97, 2.22, 2.28]}, "next_atom_beyond_those_A": 2.64, "Voronoi_volume_A3": 12.3, "moment_muB": 0.0}, "top": "A saddle that converged only to 0.10 eV/Å.", "top_over_its_two_ends_eV": {"r²SCAN": [2.88, 1.58]}, "top_over_the_lowest_form_eV": {"r²SCAN": 3.48}}, {"hop": 3, "between_forms": ["D", "E"], "atoms_that_move_A": [["Si", 1.72], ["Si", 1.51]], "Si_at_the_top": {"height_A": -1.03, "neighbours_A": {"Ti": [2.41, 2.43, 2.56, 2.57], "Si": [2.5]}, "next_atom_beyond_those_A": 2.84, "Voronoi_volume_A3": 15.1, "moment_muB": 0.0}, "top_over_its_two_ends_eV": {"r²SCAN": [0.4, 0.21]}, "top_over_the_lowest_form_eV": {"r²SCAN": 3.55}}], "lowest_route_along_[110]": {"hops_in_a_repeat": 24, "repeat_A": {"[110]": 11.87, "the normal to [110]": 4.13}, "highest_hop": 3, "migration_barrier_eV": {"r²SCAN": 3.55, "PBEsol": 3.49, "RPBE": 3.31}}, "lowest_route_along_the_normal_to_[110]": {"hops_in_a_repeat": 24, "repeat_A": {"[110]": 11.87, "the normal to [110]": 4.13}, "highest_hop": 3, "migration_barrier_eV": {"r²SCAN": 3.55, "PBEsol": 3.49, "RPBE": 3.31}}}], "result": {"in the perfect crystal": {"migration_barrier_eV": {"r²SCAN": 1.34, "PBEsol": 1.23, "RPBE": 1.11}}, "along [110]": {"migration_barrier_eV": {"r²SCAN": 3.55, "PBEsol": 3.49, "RPBE": 3.31}}, "along the normal to [110]": {"migration_barrier_eV": {"r²SCAN": 3.55, "PBEsol": 3.49, "RPBE": 3.31}}, "segregation_energy_eV_negative_if_bound": {"r²SCAN": -3.72, "PBEsol": -3.69, "RPBE": -3.49}, "easiest_top_over_the_lowest_state_in_the_perfect_crystal_eV": {"r²SCAN": -0.17, "PBEsol": -0.2, "RPBE": -0.18}, "easiest_direction_less_the_perfect_crystal_eV": {"r²SCAN": 2.22, "PBEsol": 2.26, "RPBE": 2.2}, "agreement": "The methods agree on the sign. In r²SCAN, PBEsol and RPBE the migration barrier is higher along the interface. They span 0.06 eV, or 3% of the largest.", "with_the_segregation_energy_counted": {"about": "That difference plus the segregation energy is the change in the activation energy of the flux that this defect carries, while it's dilute and in equilibrium with the perfect crystal. A strongly bound one soon fills its sites, and then gains less. Another defect may carry more.", "easiest_direction_less_the_perfect_crystal_eV": {"r²SCAN": -1.5, "PBEsol": -1.43, "RPBE": -1.29}, "agreement": "The methods agree on the sign. In r²SCAN, PBEsol and RPBE that flux has a lower activation energy along the interface. They span 0.21 eV, or 14% of the largest."}, "log10_rates": {"about": "The common logarithm of (kT/h) exp(−E/kT), per second, with that migration barrier as E. The prefactor is assumed, and entropies and correlation are left out, so it may be off by a few powers of ten. It's for a defect that is already there.", "at_100_C": {"easiest direction": {"r²SCAN": -35.1, "PBEsol": -34.2, "RPBE": -31.8, "spread": 3.3}, "perfect crystal": {"r²SCAN": -5.2, "PBEsol": -3.7, "RPBE": -2.1, "spread": 3.1}}, "at_400_C": {"easiest direction": {"r²SCAN": -13.4, "PBEsol": -13.0, "RPBE": -11.6, "spread": 1.8}, "perfect crystal": {"r²SCAN": 3.1, "PBEsol": 3.9, "RPBE": 4.8, "spread": 1.7}}}}, "structures": {"of": "C in place of Si, with one Si vacancy, at the interface, relaxed in r²SCAN", "cell_A": [[11.873, 4.1324, 0.0], [2.3153, 12.3972, 0.0], [-0.4881, -0.3071, 22.7451]], "interface_at_z_A": 11.37, "symbols": "Ti Ti Ti Ti Ti Ti Ti N N N N N N N N N N N N N N N N N N N Ti Ti Ti Ti Ti Ti Ti Ti Ti Ti Ti Ti Ti Ti Ti Ti Ti Ti Ti Si Si Si Si Si Si Si Si Si Si Si Si Si Si Ti Ti Ti Ti Ti Ti Ti Ti Ti Ti Ti Ti Ti Ti Ti Ti Ti Ti Ti Ti Ti Ti Ti Ti Ti Ti Ti Ti Ti Ti Ti Ti Ti Ti Ti Ti Ti Ti Ti Ti Ti Ti Ti Ti Ti Ti Ti Ti Ti Ti Ti Ti Ti Ti N N N N N N N N N N N N N N N N N N N Ti Ti Ti Ti Ti Ti Ti Ti Ti Ti Ti Ti Ti Ti Ti Ti Ti Ti Ti N N N N N N N N N N N N N N N N N N N Ti Ti Ti Ti Ti Ti Ti Ti Ti Ti Ti Ti Ti Ti Ti Ti Ti Ti Ti Si Si Si Si Si Si Si Si Si Si Si Si Si Si Si Si Si Si Si Si Si Si Si Si Si Si Si Si Si Si Si Si Si Si Si Si Si Si Si Si Si Si Si Si Si Si Si Si Si Si Si Si Si Si Si Si Si Si Si Si Si Si Si Si Si Si Si Si C", "lowest_form_A": [[10.78, 3.99, 22.34], [1.28, 3.96, 22.32], [6.07, 3.89, 22.26], [3.9, 8.21, 22.34], [8.49, 8.15, 22.32], [6.21, 12.27, 22.3], [10.92, 12.4, 22.26], [5.99, 2.88, 18.67], [3.14, 3.07, 18.7], [6.67, 12.86, 18.7], [7.94, 10.29, 18.73], [1.49, 0.72, 18.71], [5.06, 10.46, 18.77], [6.32, 7.89, 18.76], [10.49, 5.06, 18.76], [2.17, 10.71, 18.74], [3.45, 8.09, 18.72], [4.68, 5.48, 18.72], [11.15, 15.07, 18.68], [12.44, 12.46, 18.71], [1.85, 5.72, 18.75], [9.55, 12.66, 18.68], [10.83, 10.04, 18.68], [12.1, 7.46, 18.77], [9.22, 7.67, 18.74], [7.62, 5.27, 18.7], [6.11, 4.57, 19.76], [3.23, 4.67, 19.95], [4.56, 2.11, 19.88], [8.08, 11.99, 19.93], [1.66, 2.39, 19.91], [5.14, 12.14, 19.87], [6.49, 9.55, 20.03], [10.57, 6.72, 20.02], [0.03, -0.02, 19.91], [3.5, 9.74, 19.92], [4.81, 7.1, 19.93], [8.97, 4.28, 19.94], [12.47, 14.15, 19.89], [1.94, 7.45, 19.95], [9.67, 14.33, 19.91], [10.93, 11.7, 19.77], [12.23, 9.16, 19.92], [9.32, 9.36, 19.87], [7.72, 6.92, 19.89], [1.66, 9.38, 22.08], [3.86, 11.01, 22.12], [1.2, 1.2, 22.13], [3.49, 2.71, 22.09], [8.49, 13.6, 22.07], [10.8, 15.09, 22.11], [3.76, 5.58, 22.23], [6.18, 6.66, 22.09], [8.52, 5.52, 22.1], [10.83, 6.71, 22.5], [6.18, 9.6, 22.48], [8.54, 10.79, 22.1], [10.83, 9.56, 22.09], [1.32, 6.6, 22.24], [12.54, 14.61, 1.51], [0.7, 2.18, 1.7], [5.41, 2.21, 1.54], [3.03, 6.33, 1.68], [7.79, 6.34, 1.62], [5.38, 10.48, 1.7], [10.16, 10.48, 1.61], [3.06, 10.45, 3.74], [3.08, 2.19, 3.76], [10.13, 14.59, 3.75], [5.44, 6.3, 3.82], [10.17, 6.33, 3.81], [7.81, 10.47, 3.83], [12.56, 10.48, 3.75], [1.82, 8.35, 5.81], [4.19, 12.46, 5.82], [8.97, 12.49, 5.95], [4.25, 4.24, 5.95], [9.02, 4.22, 5.95], [6.59, 8.36, 5.98], [11.37, 8.32, 5.91], [4.2, 8.43, 8.13], [6.56, 12.5, 8.11], [11.39, 12.44, 8.07], [6.63, 4.22, 8.14], [11.38, 4.25, 7.93], [8.98, 8.37, 8.12], [1.84, 4.14, 8.02], [2.31, 5.95, 10.08], [5.29, 10.62, 10.16], [10.56, 10.28, 10.15], [5.71, 2.44, 10.14], [14.08, 14.79, 10.06], [7.65, 5.83, 10.17], [1.11, 1.01, 10.1], [12.52, 14.14, 12.52], [9.65, 14.35, 12.51], [10.94, 11.76, 12.55], [12.21, 9.18, 12.55], [8.04, 11.97, 12.33], [9.33, 9.37, 12.58], [10.62, 6.71, 12.43], [5.12, 12.17, 12.6], [6.45, 9.57, 12.54], [7.73, 7.0, 12.56], [8.98, 4.35, 12.56], [3.58, 9.86, 12.57], [4.82, 7.13, 12.48], [6.16, 4.54, 12.54], [1.97, 7.43, 12.53], [3.24, 4.79, 12.52], [4.44, 2.18, 12.54], [1.61, 2.43, 12.54], [-0.01, -0.01, 12.54], [11.05, 13.42, 13.71], [8.15, 13.61, 13.69], [9.41, 11.05, 13.68], [10.72, 8.4, 13.69], [6.57, 11.24, 13.7], [7.83, 8.64, 13.73], [9.12, 6.04, 13.71], [3.66, 11.46, 13.84], [4.96, 8.83, 13.72], [6.22, 6.23, 13.7], [7.49, 3.61, 13.73], [2.06, 9.08, 13.72], [3.33, 6.46, 13.72], [4.6, 3.85, 13.71], [12.33, 10.83, 13.71], [1.72, 4.07, 13.71], [2.97, 1.46, 13.75], [0.11, 1.68, 13.72], [12.67, 15.8, 13.73], [11.16, 15.08, 14.95], [5.98, 2.9, 14.92], [9.55, 12.68, 14.91], [10.83, 10.07, 14.93], [6.67, 12.88, 14.93], [7.95, 10.29, 14.94], [9.23, 7.69, 14.95], [1.48, 0.74, 14.97], [5.07, 10.49, 14.98], [6.33, 7.89, 14.96], [7.6, 5.3, 14.94], [2.16, 10.72, 14.97], [3.45, 8.12, 14.95], [4.72, 5.51, 14.93], [12.43, 12.46, 14.94], [1.83, 5.73, 14.94], [3.09, 3.13, 14.96], [12.09, 7.48, 14.95], [10.48, 5.08, 14.94], [9.67, 14.34, 16.2], [4.48, 2.16, 16.2], [8.05, 11.95, 16.21], [9.33, 9.34, 16.22], [5.18, 12.16, 16.23], [6.45, 9.55, 16.23], [7.72, 6.95, 16.22], [-0.02, 0.0, 16.24], [3.56, 9.77, 16.24], [4.83, 7.17, 16.22], [6.1, 4.56, 16.2], [12.56, 14.13, 16.22], [1.95, 7.39, 16.22], [3.22, 4.78, 16.22], [10.93, 11.74, 16.2], [12.21, 9.13, 16.22], [1.6, 2.39, 16.23], [10.6, 6.73, 16.23], [8.99, 4.35, 16.21], [7.49, 3.61, 17.46], [4.59, 3.83, 17.47], [8.19, 13.61, 17.47], [9.44, 10.99, 17.46], [2.98, 1.43, 17.49], [6.56, 11.21, 17.52], [7.82, 8.61, 17.52], [0.11, 1.67, 17.53], [3.68, 11.44, 17.5], [4.95, 8.83, 17.54], [6.21, 6.22, 17.48], [12.68, 15.8, 17.52], [2.06, 9.05, 17.5], [3.34, 6.43, 17.5], [11.06, 13.4, 17.47], [12.33, 10.78, 17.48], [1.72, 4.05, 17.52], [10.72, 8.39, 17.51], [9.1, 6.0, 17.51], [3.01, 9.05, 1.62], [3.06, 11.85, 1.6], [5.34, 13.23, 1.59], [3.07, 3.61, 1.63], [10.1, 13.21, 1.58], [7.84, 3.61, 1.59], [5.35, 4.95, 1.62], [5.48, 7.71, 1.71], [10.12, 5.0, 1.67], [10.15, 7.74, 1.72], [7.78, 9.07, 1.72], [7.83, 11.82, 1.66], [12.48, 9.09, 1.67], [12.59, 11.87, 1.59], [3.12, 7.71, 3.77], [5.4, 9.04, 3.82], [5.48, 11.88, 3.77], [7.74, 13.21, 3.77], [10.2, 11.88, 3.76], [12.48, 13.23, 3.7], [5.5, 3.57, 3.77], [7.76, 4.91, 3.79], [10.21, 3.58, 3.73], [0.64, 0.78, 3.76], [7.83, 7.71, 3.84], [10.13, 9.09, 3.81], [0.71, 3.61, 3.76], [3.05, 4.92, 3.79], [4.18, 7.0, 5.94], [4.23, 9.77, 5.93], [6.53, 11.11, 5.94], [4.31, 1.49, 5.93], [11.32, 11.1, 5.87], [11.37, 13.87, 5.89], [6.6, 2.83, 5.95], [6.68, 5.61, 5.96], [13.67, 15.25, 5.8], [11.42, 5.63, 5.88], [8.93, 6.95, 5.98], [9.0, 9.74, 5.98], [1.84, 2.84, 5.85], [1.86, 5.57, 5.86], [4.17, 5.67, 8.11], [6.49, 6.95, 8.15], [6.6, 9.81, 8.08], [9.07, 11.08, 8.13], [11.4, 9.73, 7.91], [1.87, 6.95, 7.86], [9.1, 13.84, 8.1], [11.44, 15.15, 8.13], [1.81, 9.74, 7.81], [4.05, 11.17, 8.05], [9.12, 5.63, 8.12], [11.38, 6.88, 8.18], [1.97, 1.48, 7.82], [4.21, 2.84, 8.12], [4.88, 5.11, 10.4], [5.99, 8.01, 10.33], [7.93, 9.95, 10.28], [12.41, 7.86, 10.38], [12.51, 12.36, 10.45], [9.89, 12.87, 10.35], [8.28, 3.19, 10.38], [3.46, 8.28, 10.54], [10.31, 4.86, 10.35], [9.36, 7.82, 10.5], [6.26, 13.07, 10.53], [3.03, 3.27, 10.36], [3.68, 11.53, 11.17]], "top_of_the_easiest_route_A": [[10.78, 3.99, 22.34], [1.28, 3.96, 22.32], [6.07, 3.89, 22.26], [3.9, 8.21, 22.34], [8.49, 8.15, 22.32], [6.21, 12.27, 22.3], [10.92, 12.4, 22.26], [5.99, 2.88, 18.67], [3.14, 3.07, 18.7], [6.67, 12.86, 18.7], [7.94, 10.29, 18.73], [1.49, 0.72, 18.71], [5.06, 10.46, 18.77], [6.32, 7.89, 18.76], [10.49, 5.06, 18.76], [2.17, 10.71, 18.74], [3.45, 8.09, 18.72], [4.68, 5.48, 18.72], [11.15, 15.07, 18.68], [12.44, 12.46, 18.71], [1.85, 5.72, 18.75], [9.55, 12.66, 18.68], [10.83, 10.04, 18.68], [12.1, 7.46, 18.77], [9.22, 7.67, 18.74], [7.62, 5.27, 18.7], [6.11, 4.57, 19.76], [3.23, 4.67, 19.95], [4.56, 2.11, 19.88], [8.08, 11.99, 19.93], [1.66, 2.39, 19.91], [5.14, 12.14, 19.87], [6.49, 9.55, 20.03], [10.57, 6.72, 20.02], [0.03, -0.02, 19.91], [3.5, 9.74, 19.92], [4.81, 7.1, 19.93], [8.97, 4.28, 19.94], [12.47, 14.15, 19.89], [1.94, 7.45, 19.95], [9.67, 14.33, 19.91], [10.93, 11.7, 19.77], [12.23, 9.16, 19.92], [9.32, 9.36, 19.87], [7.72, 6.92, 19.89], [1.66, 9.38, 22.08], [3.86, 11.01, 22.12], [1.2, 1.2, 22.13], [3.49, 2.71, 22.09], [8.49, 13.6, 22.07], [10.8, 15.09, 22.11], [3.76, 5.58, 22.23], [6.18, 6.66, 22.09], [8.52, 5.52, 22.1], [10.83, 6.71, 22.5], [6.18, 9.6, 22.48], [8.54, 10.79, 22.1], [10.83, 9.56, 22.09], [1.32, 6.6, 22.24], [12.54, 14.6, 1.53], [0.69, 2.18, 1.72], [5.41, 2.2, 1.52], [3.03, 6.34, 1.68], [7.79, 6.33, 1.61], [5.38, 10.49, 1.7], [10.17, 10.46, 1.6], [3.04, 10.46, 3.78], [3.07, 2.19, 3.77], [10.14, 14.58, 3.76], [5.43, 6.29, 3.76], [10.18, 6.31, 3.85], [7.8, 10.46, 3.8], [12.56, 10.48, 3.78], [1.84, 8.37, 5.91], [4.22, 12.46, 5.96], [8.97, 12.5, 5.84], [4.25, 4.19, 5.88], [9.01, 4.22, 5.92], [6.6, 8.31, 5.9], [11.35, 8.34, 5.94], [4.1, 8.32, 7.98], [6.64, 12.45, 8.05], [11.3, 12.48, 8.1], [6.6, 4.34, 8.18], [11.44, 4.2, 8.17], [9.08, 8.37, 8.08], [1.96, 4.18, 8.04], [3.08, 6.26, 10.09], [5.28, 9.56, 10.09], [10.01, 10.57, 10.12], [5.61, 1.79, 10.1], [12.56, 14.67, 10.17], [7.94, 6.23, 10.19], [0.66, 2.01, 10.14], [12.54, 14.1, 12.67], [9.69, 14.39, 12.5], [10.96, 11.75, 12.58], [12.13, 9.15, 12.48], [8.14, 12.0, 12.58], [9.36, 9.35, 12.57], [10.57, 6.66, 12.5], [5.16, 12.15, 12.46], [6.5, 9.59, 12.51], [7.7, 7.02, 12.64], [8.96, 4.35, 12.51], [3.56, 9.86, 12.49], [4.88, 7.25, 12.42], [6.1, 4.54, 12.36], [1.98, 7.44, 12.52], [3.19, 4.82, 12.56], [4.45, 2.18, 12.51], [1.64, 2.42, 12.56], [-0.07, 0.02, 12.51], [11.04, 13.42, 13.76], [8.17, 13.66, 13.72], [9.46, 11.01, 13.75], [10.71, 8.37, 13.73], [6.59, 11.26, 13.71], [7.83, 8.65, 13.77], [9.09, 6.01, 13.74], [3.66, 11.47, 13.72], [4.96, 8.87, 13.69], [6.19, 6.23, 13.66], [7.46, 3.65, 13.7], [2.1, 9.07, 13.73], [3.34, 6.48, 13.7], [4.6, 3.86, 13.66], [12.35, 10.8, 13.72], [1.7, 4.09, 13.7], [2.98, 1.43, 13.7], [0.11, 1.67, 13.72], [12.66, 15.8, 13.74], [11.16, 15.08, 14.96], [5.96, 2.91, 14.9], [9.57, 12.69, 14.95], [10.84, 10.07, 14.94], [6.67, 12.9, 14.93], [7.94, 10.3, 14.96], [9.22, 7.68, 14.97], [1.49, 0.73, 14.93], [5.08, 10.52, 14.92], [6.32, 7.9, 14.96], [7.58, 5.3, 14.92], [2.19, 10.73, 14.96], [3.45, 8.12, 14.93], [4.72, 5.52, 14.9], [12.46, 12.46, 14.96], [1.84, 5.72, 14.94], [3.1, 3.12, 14.93], [12.1, 7.47, 14.94], [10.47, 5.07, 14.95], [9.66, 14.35, 16.2], [4.48, 2.17, 16.2], [8.05, 11.95, 16.22], [9.33, 9.33, 16.23], [5.18, 12.17, 16.21], [6.44, 9.56, 16.23], [7.71, 6.95, 16.23], [-0.01, -0.0, 16.23], [3.58, 9.78, 16.22], [4.83, 7.17, 16.21], [6.09, 4.57, 16.19], [12.56, 14.14, 16.22], [1.96, 7.39, 16.22], [3.22, 4.78, 16.2], [10.94, 11.73, 16.21], [12.22, 9.12, 16.22], [1.6, 2.39, 16.22], [10.6, 6.73, 16.23], [8.98, 4.35, 16.21], [7.49, 3.62, 17.46], [4.59, 3.84, 17.46], [8.18, 13.61, 17.48], [9.44, 10.99, 17.47], [2.98, 1.43, 17.48], [6.56, 11.21, 17.52], [7.82, 8.6, 17.52], [0.11, 1.66, 17.52], [3.68, 11.44, 17.49], [4.95, 8.84, 17.53], [6.2, 6.23, 17.48], [12.68, 15.8, 17.52], [2.06, 9.05, 17.5], [3.34, 6.43, 17.5], [11.06, 13.4, 17.48], [12.34, 10.78, 17.48], [1.72, 4.05, 17.52], [10.72, 8.39, 17.51], [9.1, 6.0, 17.51], [3.02, 9.05, 1.64], [3.05, 11.85, 1.62], [5.33, 13.22, 1.6], [3.06, 3.61, 1.63], [10.1, 13.2, 1.58], [7.85, 3.6, 1.59], [5.35, 4.94, 1.59], [5.47, 7.72, 1.69], [10.12, 4.98, 1.69], [10.16, 7.72, 1.73], [7.79, 9.07, 1.71], [7.83, 11.82, 1.64], [12.49, 9.07, 1.69], [12.59, 11.87, 1.6], [3.08, 7.71, 3.79], [5.4, 9.06, 3.8], [5.45, 11.88, 3.81], [7.73, 13.21, 3.73], [10.24, 11.86, 3.74], [12.49, 13.22, 3.75], [5.49, 3.56, 3.72], [7.76, 4.91, 3.78], [10.24, 3.57, 3.76], [0.66, 0.77, 3.83], [7.84, 7.69, 3.79], [10.16, 9.08, 3.8], [0.71, 3.59, 3.82], [3.02, 4.93, 3.79], [4.26, 6.96, 5.89], [4.25, 9.73, 5.9], [6.55, 11.06, 5.92], [4.31, 1.46, 5.89], [11.31, 11.08, 5.93], [11.38, 13.9, 5.92], [6.6, 2.89, 5.92], [6.66, 5.61, 5.9], [13.66, 15.25, 5.94], [11.43, 5.59, 5.97], [8.9, 6.95, 5.97], [9.01, 9.72, 5.9], [1.83, 2.8, 5.91], [1.88, 5.61, 5.91], [1.76, 6.94, 8.04], [4.19, 5.61, 7.91], [6.69, 9.66, 8.03], [8.94, 11.07, 7.91], [11.43, 9.73, 8.1], [9.03, 13.88, 7.93], [11.26, 15.27, 8.11], [1.85, 9.75, 8.07], [4.21, 10.98, 8.08], [9.06, 5.64, 8.06], [11.35, 6.98, 8.09], [1.97, 1.44, 8.07], [4.3, 2.81, 8.07], [5.54, 6.72, 9.71], [7.93, 8.89, 10.3], [6.99, 11.57, 10.43], [13.1, 8.63, 10.34], [12.45, 11.75, 10.33], [10.37, 13.16, 10.4], [7.77, 3.51, 10.32], [2.77, 8.84, 10.24], [3.32, 11.49, 10.32], [10.21, 4.95, 10.36], [10.36, 7.92, 10.3], [5.4, 13.48, 10.27], [3.55, 3.55, 10.33], [6.49, 7.86, 11.03]]}, "notes_on_the_results": {"doubts": ["For C in place of Si, with one Si vacancy, at the interface: in r²SCAN and RPBE, the cell without the defect is magnetic, which may be an artefact.", "For C in place of Si, with one Si vacancy, at the interface: the final single point at its lowest form is magnetic, which lowers it by 0.14 eV in r²SCAN, and it wasn't relaxed in that state.", "For C in place of Si, with one Si vacancy, at the interface: the final single point at its highest point along [110] is magnetic, which lowers it by 0.23 eV in r²SCAN and 0.05 eV in RPBE, and it wasn't relaxed in that state.", "For C in place of Si, with one Si vacancy, at the interface: the final single point at its highest point along the normal to [110] is magnetic, which lowers it by 0.23 eV in r²SCAN and 0.05 eV in RPBE, and it wasn't relaxed in that state.", "At the interface a lone Si vacancy's lowest form has antisites in r²SCAN. Those weren't sought systematically beside the guest, so the pair may be only metastable, and its values don't compare with that vacancy's."]}, "run_times": ["search for forms and paths on the learned potential PET-MAD (258 atoms): 21,457 s on 16 vCPUs (AMD EPYC 9755).", "r²SCAN relaxations of forms, paths and saddles in the DFT code, 22 runs (258 atoms): 15 to 552 s each on one H100.", "force constants on the learned potential PET-MAD, from which DFT's optimiser starts, 17 runs (258 atoms): 90 to 638 s each on 8 vCPUs (AMD EPYC 9755).", "search for forms and paths on the learned potential PET-MAD, 21 runs (95 to 258 atoms): 2 to 4,329 s each on 8 vCPUs (AMD EPYC, AMD EPYC 9755, Intel Xeon).", "r²SCAN single point, with a search for lower electronic states, in the DFT code, 8 runs (258 atoms): 136 to 173 s each on one H100.", "PBEsol stresses of the perfect crystal, for its lattice, in the DFT code (6 atoms): 76 s on 16 vCPUs (AMD EPYC).", "PBEsol single point, with a search for lower electronic states, in the DFT code, 2 runs (258 atoms): 148 to 156 s each on one H100.", "RPBE stresses of the perfect crystal, for its lattice, in the DFT code (6 atoms): 59 s on 16 vCPUs (AMD EPYC).", "RPBE single point, with a search for lower electronic states, in the DFT code, 2 runs (258 atoms): 93 to 111 s each on one H100.", "r²SCAN single point, with a search for lower electronic states, in the DFT code (259 atoms): 137 s on one H200.", "PBEsol single point, with a search for lower electronic states, in the DFT code (259 atoms): 158 s on one H200.", "RPBE single point, with a search for lower electronic states, in the DFT code (259 atoms): 99 s on one H200.", "r²SCAN relaxations of forms, paths and saddles in the DFT code, 18 runs (95 atoms): 116 to 890 s each on 8 vCPUs (AMD EPYC 9755).", "r²SCAN single point, with a search for lower electronic states, in the DFT code, 5 runs (95 to 96 atoms): 461 to 633 s each on 8 vCPUs (AMD EPYC, AMD EPYC 9755).", "PBEsol single point, with a search for lower electronic states, in the DFT code, 3 runs (95 to 96 atoms): 241 to 364 s each on 8 vCPUs (AMD EPYC, AMD EPYC 9755).", "RPBE single point, with a search for lower electronic states, in the DFT code, 3 runs (95 to 96 atoms): 206 to 336 s each on 8 vCPUs (AMD EPYC, AMD EPYC 9755)."]}